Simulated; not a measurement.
{"formula": "Cs2Gd2Bi2S", "space_group": "I4/mmm", "property": "optical response and colour of a metal", "method": {"name": "r²SCAN+rVV10", "program": "dft", "known_error": "In our tests on 21 metals, its reflectance near 633 nm missed the measured one by 4 percentage points in the median, but by 19 to 28 in copper, TiN and AuAl₂, and in an earlier test by 38 in VN."}, "notes": ["The spectrum is that of independent particles, without local fields or spin–orbit coupling. The free electrons' damping isn't calculated, but taken as 0.1 eV. The transitions between bands are smeared by 0.1 eV, and their lifetimes, which would smooth peaks and dips, are left out.", "A reflectance is a flat surface's at normal incidence, and the colour is that of its mirror reflection in daylight. They and ε are means over polarisations. The film is free-standing and has that mean ε, and the sunlight is AM1.5G. The sphere is far smaller than the wavelength, and a value for a range is a mean over photon energy. The dip is the lowest clear local minimum from 390 to 750 nm, and its place is only rough.", "These are the figures of the magnetic order that is given, and can change much with that order. The plasma energy and colour can be far off if the moments are false. r²SCAN+rVV10 misplaces the f levels of Gd, so the transitions from or to them are unreliable."], "caution": "Some of these results are doubtful; see the notes after them.", "values": {"unscreened_plasma_energy_of_free_electrons_eV": null, "polarisation_of_plasmon_and_onset": "none, as they are those of the mean ε", "lowest_plasmon_eV": null, "interband_onset_eV": null, "reflectance_percent": {"450 nm": 31, "550 nm": 35, "633 nm": 29, "650 nm": 29}, "permittivity_at_633_nm": {"ε1": 8.4, "ε2": 5.2}, "dip_in_reflectance": {"wavelength_nm": 400, "reflectance_percent": 30}, "interband_ε2": {"0.5 eV": 1.1, "0.75 eV": 1.4, "1 eV": 2.4, "1.25 eV": 4.8, "1.5 eV": 5.7, "2 eV": 5.2, "3 eV": 6.9, "5 eV": 6.5}, "colour_CIELAB": {"L*": 64, "a*": -7, "b*": 2, "C*": 7}, "sunlight_absorbed_by_an_opaque_piece_percent": 70, "daylight_through_a_10_nm_film_percent": 45, "width_of_hyperbolic_range_eV": 0.03, "absorption_of_a_small_sphere_in_water_um2_per_um3": {"400 to 700 nm": 13, "700 to 1350 nm": 3.6}, "mean_interband_ε2_from_800_to_2500_nm": 3.2}, "structure": {"cell": {"a": 5.333, "c": 19.408}, "sites": [["Cs", "4e", 0, 0, 0.1834], ["Gd", "4c", 0, 0.5, 0], ["Bi", "4e", 0, 0, 0.3945], ["S", "2a", 0, 0, 0]], "relaxed_in": "r²SCAN+rVV10", "starting_structure": "a guess, made by putting other elements into another crystal's structure, and relaxing or resizing it with learned potentials"}, "ground_state": {"method": "r²SCAN+rVV10", "program": "dft", "energy_above_hull_meV_per_atom": 4, "magnetic_order": "ferromagnetic", "kind_of_order_is_decided_in_this_method": false}, "notes_on_the_results": {"notes": ["In this method it is a semimetal, whose few free carriers depend on how the Fermi level is smeared. Their plasma energy comes out about 1.2 eV (1.4 across c and 0.6 along c), which is too rough to count as a value, and the plasmon gets none either.", "Up to 8 eV, the mean ε₂ of the transitions between bands has local peaks of 9.9 at 2.4 eV, 8.9 at 3.4 eV and 7.9 at 4.8 eV. It is already over 1 at 0.3 eV, the lowest energy that is looked at, so no onset is given.", "At 633 nm, depending on the polarisation, it reflects 30% across c and 27% along c, a contrast of 3 points.", "The absorption of a small sphere of it in water has no strong, clear peak between 0.5 and 5 eV, but rises to 72 μm² per μm³ by 5 eV. The sphere's plasmon needs ε₁ near −3.5 and a small ε₂.", "From 5.69 eV to 6.86 eV, ε₁ is negative for one polarisation and positive for another, and that is the widest of several such stretches. But to count as hyperbolic it has to be larger in size than ε₂ in both, and no such range is 0.05 eV wide. Within that stretch it comes nearest at 6.29 eV, where ε is 0.75 + 3.2i across c and −0.57 + 2.4i along c.", "The remaining notes are on the crystal's structure and ground state.", "The magnetic order is undecided, since the lowest states are too close to rank with confidence.", "r²SCAN+rVV10 can choose the wrong magnetic order in a metal."]}, "run_times": {"this_property": ["r²SCAN+rVV10 single point with independent-particle optics (7 atoms, 392 k-points, 196-point k-mesh for the optics, 150 bands, k·p interpolation between the k-points, spin-polarised): 66 s on 16 vCPUs (Intel Xeon)."]}}